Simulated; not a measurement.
{"formula": "ZnCoF5", "space_group": "P2_1/c", "property": "Bader charges", "method": {"name": "r²SCAN+U (U = 2.3 eV on Co), with Bader's analysis of the density", "program": "our DFT code", "known_error": "In our tests on over 100 crystals, our DFT code's and VASP's mean charges of an element differed by 0.01 e in the median, and by about 0.3 e at most, in perchlorates, where our DFT code's match a calculation with all the electrons."}, "notes": ["Sites are numbered by element in the order of the structure's list, and are given only where an element's atoms differ by 0.05 e or more.", "A Bader charge is not an oxidation state: in a salt it's usually smaller, and in an alloy it also counts how the atoms share the space.", "Our own script averages the atoms' charges, and gives any maximum of the density on a bond between two like atoms of a non-metal or metalloid to those atoms.", "The remaining notes are on the crystal's structure and ground state.", "In our tests on five chlorides and bromides, the gap in r²SCAN with a U was up to 1.5 eV too narrow. We have tested no fluoride, whose gap may be several eV too narrow.", "r²SCAN+U can choose the wrong magnetic order, or give one to a crystal that really has none."], "values": {"mean_charges_e": {"Zn": 1.55, "Co": 2.02, "F": -0.71}, "charges_of_unlike_sites_e": {"F1": -0.74, "F2": -0.72, "F3": -0.69, "F4": -0.69, "F5": -0.73}, "mean_basin_volumes_Å3": {"Zn": 9.2, "Co": 7.2, "F": 13.3}}, "structure": {"cell": {"a": 5.034, "b": 9.684, "c": 7.316, "beta": 111.18}, "sites": [["Zn", "4e", -0.0208, -0.0094, 0.2222], ["Co", "4e", 0.4211, 0.2484, 0.0871], ["F", "4e", 0.0976, 0.1183, 0.0427], ["F", "4e", 0.2338, 0.6522, 0.861], ["F", "4e", 0.1832, 0.109, 0.4637], ["F", "4e", 0.3612, 0.5944, 0.2999], ["F", "4e", 0.3886, 0.1814, 0.8276]], "relaxed_in": "r²SCAN+U (U = 2.3 eV on Co)", "starting_structure": "a calculated one from the Alexandria database"}, "ground_state": {"method": "r²SCAN+U", "program": "our DFT code", "energy_above_hull_meV_per_atom": 40, "magnetic_order": "antiferromagnetic"}, "notes_on_the_results": {"notes": ["The remaining notes are on the crystal's structure and ground state.", "Another structure of this formula, one from the Materials Project in space group P-1, lies 7 meV per atom below the crystal."]}, "run_times": {"this_property": ["Our DFT code, r²SCAN+U single point with Bader charges (28 atoms, 120 k-points, spin-polarised): 3.1 min on 16 vCPUs (Intel Xeon)."]}}